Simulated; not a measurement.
{"material": "amorphous B₇₃C₂₇ at 1.938 g/cm³", "family": "covalent amorphous films", "design": {"base": "B", "second": "C", "second_percent": 27, "third": null, "third_percent": 0, "fourth": null, "fourth_percent": 0, "packing": 72}, "nominal_atomic_percent": {"B": 73.0, "C": 27.0}, "method": "One cell of this glass, which learned potentials quenched from the melt and DFT then relaxed. One cell's values scatter about the glass's. Springs hindered gas molecules from forming while it was hot, and where there is Si they also hinder any O from bonding to C or H. The density is an input. So fast a quench leaves far more dangling bonds than a real film has, and the composition may really crystallise or unmix. VASP then calculated the cells in r²SCAN+rVV10 at one k-point, without spin. A cell counts as relaxed if no force is over 0.15 eV/Å. A learned potential proposes how the ions follow a strain or a field, and directions in which it slides are pinned. That can leave one cell's modulus a fifth too high. The moduli are Voigt's averages, an upper bound. Neighbours are counted within 0.4 Å of the sum of their covalent radii but not across four-membered rings, and their means are over the atoms other than hydrogen. The mean bond length averages each kind of bond's median, and leaves out bonds to hydrogen. The formation energy is from the elements' crystals and molecules, whose runs had their own cutoff and k-meshes, with no correction. The electrons' responses are plain r²SCAN's. The spectrum is of independent electrons on a finer mesh, with the empty bands raised by HSE06's shift. The index is at 633 nm, from ε∞ in a finite field, with that spectrum's dispersion. A defect's absorption can pull a cell's index below √ε∞.", "check_against_measurements": {"summary": "Against measurements on deposited films, at their measured densities, this method's mean error, and its root-mean-square error in a change, were: Young's modulus 15% high and 31% (9 cases, and 4 with no value); index 31% high and 76% (10 cases, and 7 with no value); dielectric constant κ 4% low and 23% (13 cases, and 1 with no value). Over amorphous materials of all sorts, they were 1% high and 2% for 50 bond lengths, and 1% high and 13% for 53 coordination numbers. The index did no better than predicting no change. No formation energy or thermal conductivity was compared.", "properties": {"Young's modulus": {"bar": "missed, with an error in a change of 31%, against a bar of 22% and 143% for predicting no change", "least_change_taken_as_resolved": "37%"}, "dielectric constant κ": {"bar": "missed, with an error in a change of 23%, against a bar of 15% and 40% for predicting no change", "least_change_taken_as_resolved": "27%"}, "mean bond length": {"bar": "missed, with an error in a change of 2.7% among films, against a bar of 2% and 22% for predicting no change", "least_change_taken_as_resolved": "4%"}, "mean coordination number": {"bar": "missed, with an error in a change of 13% (15% among films), against a bar of 10% and 69% for predicting no change", "least_change_taken_as_resolved": "17%"}}, "failed": {"refractive index": "an error in a change of 76%, against a bar of 3.5% and 18% for predicting no change"}}, "atoms_in_the_cell": {"B": 72, "C": 27}, "density_g_per_cm3": 1.938, "youngs_modulus_gpa": 208.497, "mean_coordination": 4.646, "mean_bond_length_angstrom": 1.708, "formation_energy_ev_per_atom": 0.375, "pressure_gpa": -3.978, "bulk_modulus_gpa": 122.152, "shear_modulus_gpa": 85.764, "failures": [], "structure_from_the_learned_potential": {"cubic_cell_side_angstrom": 9.812, "positions_angstrom": {"B": [[8.228, 0.176, 1.618], [9.065, 8.556, 1.274], [1.42, 0.395, 3.391], [8.117, 9.385, 3.969], [7.892, 0.218, 5.739], [5.238, 4.718, 9.662], [4.089, 9.145, 8.077], [2.013, 9.64, 1.958], [6.231, 9.622, 6.163], [5.178, 3.877, 2.443], [6.087, 4.132, 5.052], [6.461, 5.576, 7.329], [4.735, 3.779, 7.239], [8.795, 8.123, 2.828], [8.385, 5.653, 7.147], [0.059, 2.795, 4.313], [4.532, 6.306, 2.16], [6.227, 2.377, 4.563], [7.151, 3.055, 6.157], [1.222, 1.365, 4.764], [9.251, 6.789, 4.634], [9.19, 0.033, 8.064], [9.797, 8.357, 4.151], [7.67, 3.533, 4.364], [0.524, 1.619, 0.135], [5.332, 1.882, 8.631], [1.736, 3.09, 4.354], [2.998, 2.231, 7.549], [6.31, 9.158, 7.836], [5.301, 0.864, 7.174], [4.05, 1.181, 9.755], [8.887, 3.507, 5.692], [1.035, 1.231, 1.981], [5.271, 5.042, 3.87], [7.027, 5.166, 4.021], [9.74, 1.41, 3.328], [7.538, 5.539, 9.591], [0.115, 3.257, 0.118], [5.987, 7.734, 2.422], [1.642, 8.691, 4.071], [5.517, 7.207, 9.25], [5.914, 7.735, 6.6], [7.349, 2.112, 3.283], [6.567, 0.157, 0.84], [4.303, 7.609, 4.435], [8.772, 4.816, 1.662], [7.736, 8.762, 0.143], [6.505, 5.092, 2.186], [6.592, 1.421, 5.917], [5.424, 9.298, 2.08], [3.773, 9.058, 5.576], [2.832, 6.352, 4.519], [5.328, 1.168, 1.656], [7.163, 3.566, 2.574], [0.324, 9.802, 0.891], [4.612, 7.8, 1.264], [7.714, 7.376, 1.629], [9.085, 8.899, 5.618], [5.693, 2.323, 2.829], [6.226, 8.249, 0.836], [3.333, 9.04, 1.029], [3.347, 3.096, 4.933], [0.693, 2.677, 5.927], [7.324, 6.762, 6.218], [2.057, 4.041, 5.954], [4.81, 3.34, 4.059], [0.616, 2.942, 2.698], [7.64, 8.441, 6.832], [7.301, 7.659, 3.571], [1.961, 0.29, 8.637], [6.04, 8.755, 3.775], [0.296, 3.891, 7.089]], "C": [[5.164, 8.035, 8.021], [1.761, 5.461, 5.232], [9.792, 3.798, 1.577], [3.28, 9.61, 9.37], [9.571, 4.029, 8.612], [7.702, 6.508, 4.591], [7.829, 9.103, 8.388], [6.089, 4.244, 6.6], [3.716, 2.455, 8.957], [0.404, 5.773, 5.296], [8.583, 5.027, 8.581], [5.31, 8.629, 5.211], [9.432, 4.993, 6.237], [7.72, 5.811, 1.342], [4.707, 3.524, 8.772], [1.02, 1.057, 6.26], [4.222, 6.195, 3.799], [6.156, 5.817, 8.893], [9.584, 0.229, 6.565], [0.488, 0.327, 9.15], [2.856, 8.076, 4.668], [3.426, 3.297, 6.469], [3.651, 0.193, 6.78], [4.95, 4.963, 1.402], [5.713, 1.255, 0.171], [8.278, 0.904, 3.032], [2.259, 0.872, 7.206]]}}, "structure_relaxed_by_dft": {"cubic_cell_side_angstrom": 9.812, "positions_angstrom": {"B": [[8.231, 0.151, 1.632], [9.074, 8.539, 1.24], [1.437, 0.428, 3.356], [8.158, 9.366, 3.98], [7.921, 0.226, 5.705], [5.222, 4.738, 9.677], [4.107, 9.122, 8.098], [2.072, 9.606, 2.007], [6.224, 9.632, 6.149], [5.086, 3.91, 2.434], [6.096, 4.153, 5.042], [6.455, 5.626, 7.321], [4.757, 3.814, 7.236], [8.807, 8.172, 2.804], [8.353, 5.595, 7.178], [0.084, 2.78, 4.305], [4.473, 6.356, 2.171], [6.229, 2.42, 4.553], [7.134, 3.097, 6.091], [1.317, 1.358, 4.757], [9.262, 6.795, 4.701], [9.253, 0.023, 8.043], [9.786, 8.328, 4.182], [7.656, 3.52, 4.344], [0.465, 1.518, 0.229], [5.362, 1.931, 8.594], [1.769, 3.04, 4.383], [3.013, 2.249, 7.551], [6.363, 9.195, 7.81], [5.326, 0.889, 7.126], [4.066, 1.213, 9.764], [8.91, 3.502, 5.589], [1.076, 1.196, 1.938], [5.198, 5.057, 3.914], [6.984, 5.208, 4.001], [9.748, 1.406, 3.276], [7.472, 5.522, 9.635], [9.741, 3.124, 0.178], [5.985, 7.778, 2.401], [1.601, 8.713, 4.013], [5.582, 7.259, 9.268], [5.992, 7.74, 6.609], [7.323, 2.099, 3.27], [6.559, 0.176, 0.795], [4.235, 7.651, 4.437], [8.529, 4.692, 1.737], [7.756, 8.787, 0.109], [6.446, 5.12, 2.217], [6.644, 1.428, 5.939], [5.352, 9.314, 2.009], [3.789, 9.033, 5.592], [2.799, 6.449, 4.563], [5.278, 1.192, 1.593], [7.221, 3.562, 2.545], [0.431, 9.654, 0.831], [4.649, 7.811, 1.256], [7.71, 7.412, 1.645], [9.073, 8.868, 5.656], [5.721, 2.367, 2.746], [6.257, 8.245, 0.809], [3.372, 9.035, 1.051], [3.36, 3.064, 4.933], [0.694, 2.648, 5.935], [7.373, 6.744, 6.229], [2.133, 4.059, 5.832], [4.795, 3.352, 4.063], [0.624, 2.938, 2.667], [7.725, 8.412, 6.83], [7.323, 7.681, 3.562], [2.004, 0.292, 8.656], [6.025, 8.708, 3.8], [0.18, 3.788, 7.141]], "C": [[5.239, 8.081, 8.034], [1.762, 5.533, 5.28], [9.62, 3.724, 1.642], [3.324, 9.626, 9.385], [9.46, 3.934, 8.668], [7.703, 6.51, 4.571], [7.877, 9.129, 8.352], [6.115, 4.258, 6.615], [3.738, 2.469, 8.959], [0.405, 5.79, 5.383], [8.529, 4.98, 8.638], [5.318, 8.581, 5.239], [9.443, 4.95, 6.299], [7.652, 5.843, 1.372], [4.718, 3.56, 8.782], [1.076, 1.023, 6.252], [4.167, 6.224, 3.798], [6.113, 5.827, 8.906], [9.667, 0.213, 6.559], [0.527, 0.304, 9.125], [2.827, 8.138, 4.684], [3.44, 3.345, 6.482], [3.685, 0.177, 6.795], [4.895, 5.003, 1.415], [5.769, 1.247, 0.094], [8.263, 0.899, 3.009], [2.295, 0.888, 7.224]]}}, "run_times": ["melt and quenches on learned NEPs in LAMMPS, and an anneal on PET-MAD-S 1.6, 6 runs (99 to 101 atoms): 3,958 to 4,225 s each on 4 vCPUs (Intel Xeon).", "r²SCAN+rVV10 relaxation in VASP, 6 runs (99 to 101 atoms): 392 to 962 s each on 16 vCPUs (AMD EPYC, Intel Xeon).", "r²SCAN response to a field in VASP, 2 runs (99 atoms): 570 to 698 s each on 16 vCPUs (Intel Xeon).", "r²SCAN response to a field in VASP (again, by damped steps, as the Born charges had missed their sum rule) (99 atoms): 1,483 s on 16 vCPUs (Intel Xeon).", "r²SCAN+rVV10 force constants in VASP, 2 runs (99 atoms): 543 to 643 s each on 16 vCPUs (AMD EPYC).", "r²SCAN+rVV10 elastic constants in VASP, 6 runs (99 to 101 atoms): 712 to 1,481 s each on 16 vCPUs (AMD EPYC, Intel Xeon).", "HSE06 levels in VASP, 4 runs (99 to 101 atoms): 53 to 122 s each on 16 vCPUs (AMD EPYC).", "r²SCAN optical spectrum in VASP, 4 runs (99 to 101 atoms): 155 to 268 s each on 16 vCPUs (AMD EPYC, Intel Xeon).", "r²SCAN response to a field in VASP, with no result, 2 runs: 31 to 45 s each on 16 vCPUs (AMD EPYC)."]}